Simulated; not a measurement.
{"formula": "Ca2InSn", "space_group": "P4/mmm", "property": "optical response and colour of a metal", "method": {"name": "r²SCAN", "program": "dft", "known_error": "In our tests on 21 metals, its reflectance near 633 nm missed the measured one by 4 percentage points in the median, but by 19 to 28 in copper, TiN and AuAl₂, and in an earlier test by 38 in VN."}, "notes": ["The spectrum is that of independent particles, without local fields or spin–orbit coupling. The free electrons' damping isn't calculated, but taken as 0.1 eV. The transitions between bands are smeared by 0.1 eV, and their lifetimes, which would smooth peaks and dips, are left out.", "A reflectance is a flat surface's at normal incidence, and the colour is that of its mirror reflection in daylight. They and ε are means over polarisations. The film is free-standing and has that mean ε, and the sunlight is AM1.5G. The sphere is far smaller than the wavelength, and a value for a range is a mean over photon energy. The dip is the lowest clear local minimum from 390 to 750 nm, and its place is only rough.", "The lowest plasmon is taken as the first energy at which ε₁ rises through zero with an ε₂ under 2, or under 5 if that zero is sharp. The strongest peak of energy loss can lie far higher. Over 8 eV ε₁ often grazes zero, so the plasmon can be many eV wide, and another zero could have counted. Its energy hasn't been tested against measurement."], "structure": {"cell": {"a": 3.884, "c": 7.514}, "sites": [["Ca", "2g", 0, 0, 0.2532], ["In", "1c", 0.5, 0.5, 0], ["Sn", "1d", 0.5, 0.5, 0.5]], "relaxed_in": "r²SCAN", "starting_structure": "a calculated one from the Alexandria database"}, "values": {"unscreened_plasma_energy_of_free_electrons_eV": 5.99, "least_unscreened_plasma_energy_over_polarisations_eV": 5.68, "polarisation_of_plasmon_and_onset": "none, as they are those of the mean ε", "lowest_plasmon_eV": 11.65, "interband_onset_eV": null, "reflectance_percent": {"450 nm": 45, "550 nm": 64, "633 nm": 71, "650 nm": 72}, "permittivity_at_633_nm": {"ε1": -11, "ε2": 9.8}, "dip_in_reflectance": {"wavelength_nm": 460, "reflectance_percent": 44}, "interband_ε2": {"0.5 eV": 38, "0.75 eV": 24, "1 eV": 21, "1.25 eV": 23, "1.5 eV": 16, "2 eV": 8.8, "3 eV": 9.1, "5 eV": 5.5}, "plasmonic_quality_−ε1/ε2_at_633_nm": 1.1, "colour_CIELAB": {"L*": 84, "a*": 1, "b*": 17, "C*": 17}, "sunlight_absorbed_by_an_opaque_piece_percent": 30, "daylight_through_a_10_nm_film_percent": 43, "width_of_hyperbolic_range_eV": 0.0, "absorption_of_a_small_sphere_in_water_um2_per_um3": {"400 to 700 nm": 29, "700 to 1350 nm": 4.4}, "mean_interband_ε2_from_800_to_2500_nm": 23}, "ground_state": {"method": "r²SCAN", "program": "dft", "energy_above_hull_meV_per_atom": 82, "magnetic_order": "none"}, "notes_on_the_results": {"notes": ["The free electrons' plasma energy is 5.99 eV (6.1 across c and 5.7 along c). With the transitions between bands, the lowest plasmon lies at 11.65 eV, where the mean ε₁ rises through zero and ε₂, with the free electrons' part, is 0.28.", "Up to 8 eV, the mean ε₂ of the transitions between bands has local peaks of 9.2 at 3.0 eV, 5.9 at 5.1 eV and 2.3 at 7.2 eV. It is already over 1 at 0.3 eV, the lowest energy that is looked at, so no onset is given. A clear window, in which it stays under 1 just above the plasmon, is looked for only where the plasmon lies under 5 eV.", "At 633 nm, depending on the polarisation, it reflects 72% across c and 70% along c, a contrast of 2 points.", "Between 0.5 and 5 eV, a small sphere of it in water absorbs with its most prominent peak at 4.52 eV, where its cross-section for each volume is 98 μm² per μm³ and ε is −2.2 + 4.0i for the polarisation that absorbs most. The sphere's plasmon needs ε₁ near −3.5 and a small ε₂.", "The remaining notes are on the crystal's structure and ground state.", "Another structure of this formula, one from Alexandria in space group P2_1/m, lies 64 meV per atom below the crystal."]}, "run_times": {"this_property": ["r²SCAN single point with independent-particle optics (4 atoms, 512 k-points, 67 bands, k·p interpolation between the k-points): 30 s on 4 vCPUs (AMD EPYC)."]}}